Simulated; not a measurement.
{"formula": "Sb2Te3", "space_group": "P-3m1", "property": "band gap", "method": {"name": "HSE06, without phonons or spin–orbit coupling, but for the values that name the coupling", "program": "dft"}, "notes": ["The change that spin–orbit coupling makes to the gap is from HSE06 made self-consistent with it.", "The gap with the coupling is the one to compare with measurement.", "In our tests on 16 gaps under 4 eV, HSE06 with the coupling was 0.2 eV narrower than measured on average, and it can be 1 eV narrower in an ionic crystal."], "caution": "Some of these results are doubtful; see the notes after them.", "values": {"band_gap_eV": 0.56, "gap_type": "direct", "valence_top_at": "Γ", "conduction_bottom_at": "Γ", "least_direct_gap_eV": 0.56, "band_gap_with_spin_orbit_eV": 0.13, "least_direct_gap_with_spin_orbit_eV": 0.13}, "measured": ["Measured on Sb2Te3 (tetradymite, R-3m): band gap 0.3 eV (298 K).", "Measured on Sb2Te3 (R-3m): band gap 0.3 eV (300 K)."], "structure": {"cell": {"a": 4.267, "c": 10.584}, "sites": [["Sb", "2d", "1/3", "2/3", 0.1876], ["Te", "1a", 0, 0, 0], ["Te", "2d", "1/3", "2/3", 0.6514]], "relaxed_in": "r²SCAN+rVV10", "starting_structure": "a calculated one from the Open Quantum Materials Database"}, "ground_state": {"method": "r²SCAN+rVV10", "program": "dft", "energy_above_hull_meV_per_atom": 0, "band_gap_eV": 0.36, "band_gap_with_spin_orbit_eV": 0.0, "magnetic_order": "none"}, "notes_on_the_results": {"notes": ["In so narrow a gap the coupling may have inverted the bands, which this calculation doesn't check."], "on_the_method": {"known_error": "In our tests on 27 semiconductors to which it gave under 1 eV, HSE06 missed the measured gap by 0.2 eV on average."}}, "run_times": {"this_property": ["HSE06 single point with band energies (5 atoms, 144 k-points, bands at 7 k-points): 23 s on 16 vCPUs (AMD EPYC).", "HSE06+SOC single point (5 atoms, 144 k-points): 94 s on 16 vCPUs (AMD EPYC).", "HSE06+SOC single point with band energies, 2 runs (5 atoms, 144 k-points, bands at 3 k-points): 3.3 to 3.9 min each on 16 vCPUs (AMD EPYC).", "Together these used 2.4 vCPU-hours."]}}